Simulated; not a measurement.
{"formula": "Mg3N2", "space_group": "P6_3/mmc", "property": "orbital make-up of the electronic states", "method": {"name": "r²SCAN, with Löwdin's projections of the states", "program": "our DFT code", "known_error": "In our tests on 61 crystals, our DFT code and VASP agreed within 0.05 eV on a centre and 1 point on a share nine times in ten, but another choice of orbitals often changes a share by 10 to 60% of itself, and typically moves a centre by 0.1 eV, or by 0.3 for an early metal's d and 0.7 for a metal's p."}, "notes": ["Our DFT code projects the states on free atoms' orbitals, made orthogonal by Löwdin's method, and our own script averages over energy, so counts and shares are approximate.", "A shell's centre is the mean energy of the middle 80% of its filled states, over all its element's atoms, and its marks are the means around their 10% and 90% points. Its count includes its share of the bonds, so a formally empty shell has one too.", "What a shell has below the lowest energy that is counted, as in the 2s bands of N, O and F, is left out, so its count can be short.", "Energies are from the valence-band top, and states are counted down to −12 eV. A shell may have gaps between its marks, so its centre is a mean and needn't be a level. Weight in a distant band can pull a mark far out, and the centre too.", "The shares of the highest filled and the lowest empty state are means over any states that are degenerate with them. Those within 0.3 eV can differ, since a flatter band nearby can outweigh that state.", "The remaining notes are on the crystal's structure and ground state.", "The gap in r²SCAN is typically 20 to 30% too narrow, by our tests."], "caution": "Some of these results are doubtful; see the notes after them.", "structure": {"cell": {"a": 3.458, "c": 12.08}, "sites": [["Mg", "2b", 0, 0, 0.25], ["Mg", "4f", "1/3", "2/3", 0.0793], ["N", "2a", 0, 0, 0], ["N", "2c", "1/3", "2/3", 0.25]], "relaxed_in": "r²SCAN", "starting_structure": "a guess, made by putting other elements into another crystal's structure, and relaxing or resizing it with learned potentials"}, "values": {"filled_shells": {"N 2p": {"electrons_per_atom": 5.1, "centre_eV": -1.56, "lower_mark_eV": -3.4, "upper_mark_eV": -0.4}}, "shares_within_0.3_eV_of_the_valence_band_top_percent": {"N 2p": 96, "the rest": 4}, "shares_within_0.3_eV_of_the_conduction_band_bottom_percent": {"N 2p": 7, "the rest": 93}, "shares_of_the_highest_filled_state_percent": {"N 2p": 97, "the rest": 3}, "shares_of_the_lowest_empty_state_percent": {"the rest": 100}}, "ground_state": {"method": "r²SCAN", "program": "our DFT code", "energy_above_hull_meV_per_atom": 67, "magnetic_order": "none"}, "notes_on_the_results": {"notes": ["The rest of the states lies in shells that aren't named, such as most elements' outer s, or in no orbital, as between the atoms. At the conduction-band bottom it is so large that the named shells are a poor description. Most metals' empty p shells aren't projected on, so their neighbours' counts and shares take in part of that weight.", "The remaining notes are on the crystal's structure and ground state.", "The crystal lies 67 meV per atom above another structure of this formula, one from the Materials Project in space group Ia-3."]}, "run_times": {"this_property": ["Our DFT code, r²SCAN single point with density of states (10 atoms, 243 k-points, 1,805-point k-mesh for the density of states): 7 s on 16 vCPUs (AMD EPYC)."]}}